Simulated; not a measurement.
{"material": "amorphous SiO₂/largely crystalline HfO₂ with an oxide layer of 50% Ce and 50% Gd", "family": "dipole layers between amorphous silica and largely crystalline hafnia", "design": {"dopant": "Ce", "codopant": "Gd", "share": 50}, "added_cations_1e14_per_cm2": {"Ce": 3.63, "Gd": 3.63}, "method": "Learned potentials made this structure. NEP89 quenched the two films, and PET-MAD relaxed them, and then, with every mass set to 25 u, melted the middle of the stack at 5000 K, held it at 3200 K for 4.5 ps, cooled it to 1400 K in 9 ps and then to 100 K, and relaxed it. r²SCAN in VASP at 420 eV (PAW, Γ point, dipole correction) then relaxed it for up to 12 steps, towards 0.12 eV/Å. Atoms tagged 0 stayed where the potentials put them, and those tagged 2 moved as one body. A threshold shift is the vacuum step of a blank, which is the same stack with a layer of HfO₂, less this stack's. The learned potential is poor for open 4f shells, so it melted Y in place of Gd, and only the DFT relaxation tells the two apart. There Gd is trivalent, with its 4f electrons held in the core, so their levels are left out of the gap. Our DFT code has no PAW file of Eu, Gd or Yb with 4f in the core, so VASP calculated these cells. The undoped ones are our DFT code's.", "check_against_measurements": "This method missed its check: for six elements, differences between mean shifts were 0.32 V off, where 0.25 was allowed and predicting no change gives 0.44. That supports a large change's direction, and not its size. The other quantities are unchecked. No measured shift was compared for Ce. Measured with Gd alone, in other stacks: about −0.35 V from a cap of unknown dose, though +0.11 V without the gate's silicon overlayer (Caraveo-Frescas et al., Applied Physics Letters, 2012).", "limits": "There is no silicon channel, gate metal or fixed charge, and the layer was put at the interface by hand. The potentials have no explicit long-range electrostatics. PET-MAD's energies favour large dipoles more than r²SCAN's do, so it probably exaggerates differences between layers. The slab's free faces can set its gap. The melt's height is fixed by an assumed volume for each oxide, which the added thickness mostly repeats.", "note": "This is one small glass. Its step scatters from glass to glass by 0.6 to 1.2 V, depending on the layer, so only the mean of many is a prediction. A state's shares are of its weight inside VASP's PAW spheres, and another division would give other shares.", "zero_of_the_shifts": "The blank only adds HfO₂ to HfO₂, which should shift nothing, yet its vacuum step lies 0.26 ± 0.05 V from that of the stack with no layer, for an unknown cause. So the zero of these shifts is unsure by about that much, and those from the blank were mostly more negative than the measured ones.", "threshold_shift_of_all_cells_V": {"mean": -0.372, "standard_error": 0.061, "cells": 125, "mean_from_the_stack_with_no_layer": -0.116}, "r2SCAN": {"vacuum_step_hafnia_less_silica_eV": -2.076, "slab_gap_eV": 1.352, "highest_filled_state_shares": {"O": 0.86, "Si": 0.01, "Hf": 0.0, "Gd": 0.0, "Ce": 0.13}, "lowest_empty_state_shares": {"O": 0.02, "Si": 0.0, "Hf": 0.0, "Gd": 0.0, "Ce": 0.98}, "threshold_shift_V": 0.431, "largest_force_left_eV_per_angstrom": 0.141, "dopants": {"Ce": {"effective_coordination_number": 4.84, "oxygen_bond_angstrom": 2.213, "share_of_its_oxygens_on_Si": 0.5, "share_of_its_oxygens_on_Hf": 0.4}, "Gd": {"effective_coordination_number": 5.71, "oxygen_bond_angstrom": 2.297, "share_of_its_oxygens_on_Si": 0.22, "share_of_its_oxygens_on_Hf": 0.65}}, "Si_O_Si_bridges": 40, "oxygens_on_one_Si": 16, "O_O_bonds": 0}, "structure_from_the_learned_potentials": {"cell_angstrom": [10.5, 10.5, 29.0], "elements": "O O O O O O Si Si Si O O O Si O Si Si Si Si O O O O O Si O O O Si O O Si O O O Si O O O Si O O Si O O O O O Si Si O Si O O O O O Si O O Si O Si O Si Si Si O O Si O O O O Hf Hf O Hf Hf O O Hf O O O Hf O O O O O O O Hf O Hf O O O O O Hf Hf O O O Hf Hf Hf O Hf O Hf O O O Hf O Hf O O O O O Hf O O O O O Hf O O Hf O Hf O O O Hf O O Hf Hf O O Gd O Ce O Ce Gd O Ce O O O Gd O O O O O Ce Gd O O", "tags": "1100110000001101000110000111010110110110110000010000101110000101010101111222211212222121212221212122212221121111211212122121111222121111111122121111111111111111111111", "positions_angstrom": [[0.503, 5.916, 12.027], [9.029, 1.372, 16.63], [2.245, 6.961, 5.791], [9.739, 0.756, 5.004], [0.344, 1.217, 10.742], [6.595, 10.256, 10.285], [4.377, 3.445, 6.572], [8.325, 4.834, 6.353], [2.793, 5.748, 6.72], [3.972, 4.904, 5.94], [1.731, 2.239, 8.643], [9.006, 8.667, 5.332], [5.866, 10.329, 14.364], [3.432, 3.959, 18.189], [6.05, 4.673, 8.581], [7.443, 0.354, 11.533], [5.438, 9.182, 6.409], [8.047, 7.608, 6.129], [8.058, 1.578, 6.775], [2.609, 2.425, 11.057], [3.763, 8.029, 10.179], [2.16, 9.079, 7.542], [0.265, 2.458, 6.581], [9.608, 6.411, 8.364], [4.755, 3.789, 8.133], [6.91, 3.993, 9.845], [3.836, 1.5, 18.048], [10.49, 10.168, 11.074], [3.973, 8.956, 5.734], [4.916, 2.157, 12.035], [6.451, 1.424, 6.653], [6.715, 10.483, 12.954], [3.101, 5.704, 10.551], [10.213, 9.863, 7.212], [10.167, 5.019, 11.009], [0.467, 3.824, 10.281], [1.187, 9.284, 5.134], [5.538, 6.064, 9.24], [3.781, 1.311, 11.262], [9.506, 5.06, 7.466], [9.479, 6.004, 9.901], [7.463, 1.718, 16.254], [5.422, 9.258, 8.052], [1.712, 4.614, 7.191], [3.032, 2.526, 6.459], [6.487, 8.022, 6.002], [5.645, 2.652, 5.941], [4.007, 6.572, 9.502], [9.346, 2.083, 5.915], [3.34, 6.514, 8.032], [2.411, 8.58, 6.006], [6.914, 4.845, 7.2], [6.915, 0.33, 15.566], [8.411, 7.38, 7.738], [0.46, 9.337, 9.719], [8.906, 10.139, 11.43], [1.269, 2.428, 10.185], [0.404, 7.352, 8.135], [8.251, 6.157, 5.416], [1.647, 2.975, 7.214], [6.047, 0.08, 5.849], [3.672, 2.802, 16.999], [5.942, 1.275, 8.186], [7.419, 3.565, 11.342], [10.173, 9.781, 5.591], [5.498, 0.022, 9.121], [8.738, 3.546, 5.431], [4.172, 0.584, 9.857], [0.667, 8.96, 8.156], [7.343, 2.979, 15.253], [0.802, 9.379, 12.239], [3.899, 9.442, 18.331], [5.626, 6.87, 19.806], [2.078, 4.378, 22.463], [9.076, 4.372, 22.469], [0.327, 0.236, 22.172], [0.332, 6.961, 23.564], [7.353, 8.023, 19.799], [5.634, 9.373, 20.291], [7.33, 5.487, 22.184], [9.352, 10.409, 18.166], [7.33, 0.238, 22.178], [5.581, 5.818, 23.996], [0.311, 2.958, 21.98], [3.828, 1.708, 23.564], [0.272, 4.122, 18.349], [2.077, 0.568, 23.981], [3.763, 6.638, 17.985], [5.575, 3.006, 23.949], [1.782, 6.015, 16.327], [2.087, 8.261, 23.928], [3.846, 8.21, 21.976], [0.323, 1.71, 23.563], [10.175, 3.641, 15.016], [3.837, 6.963, 23.564], [0.636, 9.431, 18.287], [9.082, 8.258, 23.941], [9.013, 9.396, 20.062], [2.083, 5.821, 23.987], [2.07, 3.008, 23.93], [5.582, 9.623, 22.46], [1.96, 5.505, 18.274], [9.078, 0.563, 23.989], [3.831, 0.238, 22.17], [5.587, 8.26, 23.939], [7.305, 2.743, 19.774], [5.572, 0.126, 18.642], [5.581, 4.372, 22.472], [1.719, 8.541, 15.524], [3.798, 2.844, 19.97], [2.128, 1.55, 20.12], [9.056, 5.378, 18.781], [5.573, 0.563, 23.987], [9.008, 1.581, 19.554], [2.073, 4.069, 20.323], [7.326, 1.709, 23.571], [5.637, 8.78, 14.817], [9.078, 9.622, 22.462], [5.509, 4.056, 20.208], [9.085, 5.816, 23.993], [3.836, 2.959, 21.983], [2.157, 6.754, 19.857], [3.834, 5.485, 22.179], [2.196, 0.098, 18.739], [2.387, 2.658, 16.099], [7.62, 6.777, 18.063], [0.643, 1.396, 18.057], [9.069, 3.006, 23.947], [7.324, 2.956, 21.986], [2.08, 9.627, 22.456], [8.93, 6.718, 20.232], [0.328, 5.484, 22.178], [3.867, 7.894, 19.767], [5.57, 1.539, 20.051], [0.33, 2.71, 19.805], [9.084, 4.011, 20.351], [2.231, 9.359, 20.337], [7.174, 9.444, 18.165], [0.171, 7.457, 16.166], [6.784, 1.654, 17.792], [0.326, 8.209, 21.978], [7.334, 6.963, 23.571], [0.416, 2.178, 15.988], [7.336, 8.207, 21.981], [9.315, 8.94, 16.66], [3.637, 6.847, 15.249], [3.198, 0.101, 12.168], [2.146, 7.397, 11.51], [4.54, 0.753, 14.508], [5.635, 5.422, 17.964], [8.559, 4.596, 14.208], [0.821, 0.803, 14.709], [2.312, 10.014, 13.954], [6.705, 4.115, 12.706], [4.997, 3.334, 16.331], [3.016, 7.827, 13.343], [0.319, 7.964, 19.885], [8.891, 4.299, 11.776], [7.518, 4.13, 18.308], [9.056, 6.607, 15.244], [5.757, 6.38, 16.136], [4.033, 4.968, 14.144], [4.968, 3.249, 13.926], [7.34, 8.026, 16.125], [0.069, 6.648, 18.07], [7.683, 1.965, 11.384]]}, "structure_after_r2SCAN": {"cell_angstrom": [10.5, 10.5, 29.0], "elements": "O O O O O O Si Si Si O O O Si O Si Si Si Si O O O O O Si O O O Si O O Si O O O Si O O O Si O O Si O O O O O Si Si O Si O O O O O Si O O Si O Si O Si Si Si O O Si O O O O Hf Hf O Hf Hf O O Hf O O O Hf O O O O O O O Hf O Hf O O O O O Hf Hf O O O Hf Hf Hf O Hf O Hf O O O Hf O Hf O O O O O Hf O O O O O Hf O O Hf O Hf O O O Hf O O Hf Hf O O Gd O Ce O Ce Gd O Ce O O O Gd O O O O O Ce Gd O O", "tags": "1100110000001101000110000111010110110110110000010000101110000101010101111222211212222121212221212122212221121111211212122121111222121111111122121111111111111111111111", "positions_angstrom": [[0.459, 5.877, 12.074], [9.091, 1.222, 16.343], [2.245, 6.961, 5.791], [9.739, 0.756, 5.004], [0.312, 1.222, 10.724], [6.509, 10.249, 10.263], [4.377, 3.445, 6.572], [8.325, 4.834, 6.353], [2.793, 5.748, 6.72], [3.972, 4.904, 5.94], [1.731, 2.239, 8.643], [9.006, 8.667, 5.332], [5.798, 10.231, 14.224], [3.495, 3.819, 17.856], [6.05, 4.673, 8.581], [7.414, 0.324, 11.463], [5.438, 9.182, 6.409], [8.047, 7.608, 6.129], [8.058, 1.578, 6.775], [2.597, 2.39, 11.064], [3.758, 8.014, 10.16], [2.16, 9.079, 7.542], [0.265, 2.458, 6.581], [9.608, 6.411, 8.364], [4.755, 3.789, 8.133], [6.951, 3.942, 9.763], [3.943, 1.355, 17.69], [10.456, 10.173, 11.048], [3.973, 8.956, 5.734], [4.965, 2.024, 11.844], [6.451, 1.424, 6.653], [6.705, 10.412, 12.873], [3.062, 5.69, 10.52], [10.213, 9.863, 7.212], [10.169, 5.006, 11.005], [0.482, 3.83, 10.271], [1.187, 9.284, 5.134], [5.541, 6.04, 9.28], [3.752, 1.237, 11.133], [9.506, 5.06, 7.466], [9.509, 6.022, 9.908], [7.526, 1.565, 15.988], [5.422, 9.258, 8.052], [1.712, 4.614, 7.191], [3.032, 2.526, 6.459], [6.487, 8.022, 6.002], [5.645, 2.652, 5.941], [4.003, 6.554, 9.502], [9.346, 2.083, 5.915], [3.34, 6.514, 8.032], [2.411, 8.58, 6.006], [6.914, 4.845, 7.2], [6.88, 0.145, 15.434], [8.411, 7.38, 7.738], [0.474, 9.335, 9.717], [8.863, 10.094, 11.334], [1.259, 2.425, 10.176], [0.404, 7.352, 8.135], [8.251, 6.157, 5.416], [1.647, 2.975, 7.214], [6.047, 0.08, 5.849], [3.741, 2.661, 16.671], [5.942, 1.275, 8.186], [7.427, 3.515, 11.248], [10.173, 9.781, 5.591], [5.45, 0.021, 9.076], [8.738, 3.546, 5.431], [4.064, 0.564, 9.693], [0.667, 8.96, 8.156], [7.373, 2.781, 14.96], [0.732, 9.376, 12.225], [4.028, 9.29, 17.954], [5.737, 6.689, 19.378], [2.208, 4.168, 22.07], [9.205, 4.161, 22.076], [0.456, 0.026, 21.779], [0.461, 6.751, 23.172], [7.472, 7.828, 19.432], [5.737, 9.166, 19.921], [7.459, 5.276, 21.792], [9.432, 10.273, 17.891], [7.459, 0.027, 21.786], [5.71, 5.607, 23.603], [0.44, 2.748, 21.588], [3.957, 1.498, 23.172], [0.44, 3.975, 17.974], [2.206, 0.358, 23.589], [3.947, 6.499, 17.455], [5.705, 2.796, 23.556], [1.875, 5.996, 15.872], [2.216, 8.051, 23.535], [3.975, 8.0, 21.583], [0.452, 1.499, 23.171], [10.096, 3.722, 15.039], [3.966, 6.753, 23.171], [0.706, 9.344, 18.034], [9.212, 8.048, 23.549], [9.105, 9.202, 19.748], [2.212, 5.611, 23.595], [2.2, 2.798, 23.538], [5.712, 9.413, 22.067], [2.078, 5.38, 17.732], [9.208, 0.353, 23.596], [3.961, 0.027, 21.777], [5.716, 8.049, 23.546], [7.417, 2.569, 19.407], [5.684, -0.039, 18.311], [5.711, 4.162, 22.079], [1.779, 8.663, 15.467], [3.911, 2.672, 19.598], [2.266, 1.351, 19.756], [9.187, 5.204, 18.385], [5.703, 0.353, 23.594], [9.124, 1.422, 19.233], [2.188, 3.842, 19.996], [7.455, 1.499, 23.178], [5.536, 8.669, 14.622], [9.207, 9.412, 22.069], [5.636, 3.861, 19.801], [9.214, 5.606, 23.6], [3.965, 2.748, 21.59], [2.333, 6.552, 19.345], [3.963, 5.275, 21.787], [2.311, -0.072, 18.378], [2.449, 2.56, 15.771], [7.743, 6.618, 17.692], [0.758, 1.279, 17.73], [9.199, 2.796, 23.554], [7.453, 2.746, 21.593], [2.21, 9.417, 22.063], [9.043, 6.52, 19.84], [0.458, 5.274, 21.786], [4.003, 7.724, 19.349], [5.669, 1.345, 19.725], [0.482, 2.561, 19.445], [9.229, 3.845, 19.96], [2.396, 9.152, 19.95], [7.308, 9.308, 17.868], [0.275, 7.397, 15.801], [6.877, 1.543, 17.536], [0.455, 7.998, 21.586], [7.464, 6.753, 23.178], [0.432, 2.173, 15.774], [7.465, 7.997, 21.588], [9.444, 8.838, 16.389], [3.864, 6.857, 14.961], [3.207, 0.011, 12.018], [2.044, 7.415, 11.387], [4.507, 0.687, 14.39], [5.786, 5.222, 17.536], [8.484, 4.622, 14.075], [0.749, 0.914, 14.385], [2.292, 10.044, 13.841], [6.638, 4.102, 12.543], [5.077, 3.232, 16.044], [2.91, 7.853, 13.225], [0.452, 7.752, 19.496], [8.881, 4.248, 11.712], [7.658, 3.967, 17.939], [9.132, 6.648, 14.885], [6.094, 6.081, 15.649], [4.016, 4.926, 13.911], [4.944, 3.197, 13.677], [7.467, 7.957, 15.792], [0.166, 6.48, 17.633], [7.704, 1.924, 11.344]]}, "run_times": ["melt and quench of 2 cells with the learned potential PET-MAD, 64 runs (166 atoms): 2,301 to 6,951 s each on 4 vCPUs (AMD EPYC, Intel Xeon).", "r²SCAN relaxation in VASP, 128 runs (166 atoms): 1,410 to 22,341 s each on 16 vCPUs (AMD EPYC, Intel Xeon).", "HSE06 single point in VASP, 4 runs (166 atoms): 1,555 to 2,785 s each on 16 vCPUs (AMD EPYC, Intel Xeon)."]}